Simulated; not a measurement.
{"subject": "Diffusion of one Ti adatom on Au(111) under 1.5% of biaxial tension", "series": ["Adatoms on Au(111) under 1.5% of biaxial tension, in which the adatom changes", "Ti adatoms on Au(111), under strain, in which the biaxial strain changes"], "substrate": "The cell has Au₆₄ and one adatom, in 11.77 × 11.77 Å at 60°, and is 22.6 Å high. It was cut from the fcc crystal (a = 4.101 Å in r²SCAN+rVV10), with close-packed rows along x, and its lowest 32 atoms are held. The clean slab was relaxed in each semilocal method, also from one random shake, which found nothing lower by over 0.02 eV. No other reconstruction was tried, whatever the real face does.", "method": {"r²SCAN+rVV10": "Plane-wave PAW in the DFT code, with a cutoff of 450 eV (the middle of a smooth one), 3 × 3 k-points centred on Γ, Gaussian smearing of 0.15 eV extrapolated to zero, and a dipole correction. Spin is collinear, with a free moment. Each site and saddle is converged to 0.03 eV/Å on DFT's own forces, and each saddle's DFT curvature along its path is negative or nearly zero, unless a doubt says otherwise. Forces had an SCF tolerance of 1e-6 eV an atom, which is looser than the default. Each energy had the default, and the program's search for lower electronic states.", "PBEsol": "Converged in the same way at its own lattice constant (-0.4%), with a cutoff of 420 eV. Its points began at r²SCAN+rVV10's, and it had no search of its own for other sites or paths.", "RPBE": "Converged in the same way at its own lattice constant (+2.4%), with a cutoff of 420 eV. Its points began at r²SCAN+rVV10's, and it had no search of its own for other sites or paths.", "search": "The learned potential PET-MAD-S v1.6.0 and then PET-OMat-S v1.0.0, corrected to this case's 27 r²SCAN+rVV10 points, proposed the structures. From 6 unlike places it found 2 sites and traced 2 paths between sites, and 4 exchanges with one surface atom, of which DFT followed the lowest if it came within about 0.6 eV of the hops. Every energy here is DFT's, but which sites a saddle joins, and the stability of each point in other directions, rest on that corrected potential.", "left_out": "The energies have no zero-point or thermal part, and no spin–orbit coupling. The cell is neutral, and the surface has no defects but those named."}, "known_errors": ["No measurement on a strained, capped, alloyed or partly covered metal was compared. Against 87 measured barriers on flat faces, mostly of metals, r²SCAN+rVV10's median error is 26% (0.08 eV), more often too high than too low, which misses our mark of 20%. Between cases that share an adatom or a substrate and differ by over 0.1 eV, it has the right order in 169 of 186 pairs, with a mean error of 47% of the mean difference. The measurements have errors too, and those of different laboratories sometimes differ severalfold. On the 67 that all three have, the median errors are 25% in r²SCAN+rVV10, 26% in PBEsol and 19% in RPBE.", "Against 26 measured adsorption energies of metal atoms, nearly all on metals, r²SCAN+rVV10's median error is 26% (0.53 eV; always guessing the measured median gives 15%), and it binds too strongly in 21. That misses our mark of 10%.", "A harder search from other starts, begun on another potential, was made for 24 random cases of this sort. It changed none of 31 barriers by over 0.03 eV, and 2 more had a value in only one of the searches. Rearranged structures are only met by chance, and it met one over 0.1 eV below the usual search's lowest in 1 of those cases. In one its lowest site was 1.6 eV (20%) higher.", "In 15 random cases on flat metals, two more layers with a finer k-mesh and more vacuum changed barriers by a mean of 0.01 eV (2% of their mean size) and at most 0.03 eV, and adsorption energies by a mean of 0.04 eV (1% or less of their mean size) and at most 0.14 eV. In 1 case the larger cell gave no barrier. In one more the two cells' lowest sites were unlike structures, 2.8 eV apart.", "In 11 random cases on flat metals, a wider cell changed barriers by a mean of 0.01 eV (3% of their mean size) and at most 0.07 eV, and adsorption energies by a mean of 0.04 eV (1% of their mean size) and at most 0.11 eV. In one more the two cells' lowest sites were unlike structures, 1.1 eV apart."], "meanings": "An adsorption energy is from the clean slab and the free atom, and is negative where the atom binds. A barrier for hopping is the highest saddle on the lowest route that was found from the adatom's lowest site to a copy of it, less that site's energy. A structure counts as rearranged, and not as a site, if an atom of the slab has left its place, or if the adatom lies over 2 Å below where it would touch the slab from above (by covalent radii). In an exchange the adatom takes a surface atom's place, and that atom becomes the adatom. Its barrier also counts from the lowest site.", "energies_eV": {"barrier for hopping, in the easiest direction": {"r²SCAN+rVV10": 0.05, "PBEsol": 0.108, "RPBE": 0.071}, "barrier for exchange with a surface atom": {"r²SCAN+rVV10": 0.257, "PBEsol": 0.295, "RPBE": 0.075}, "adsorption energy": {"r²SCAN+rVV10": -3.751, "PBEsol": -4.425, "RPBE": -3.448}, "energy after an exchange, from the adatom's lowest site": {"r²SCAN+rVV10": -1.3}}, "agreement_between_methods": ["The barrier for hopping spans 0.058 eV among these 3 methods, or 76% of their mean size.", "The adsorption energy spans 0.977 eV among these 3 methods, or 25% of their mean size.", "Of the easiest hop and exchange, the easiest hop is lower in r²SCAN+rVV10 and PBEsol, while the two lie within 0.02 eV in RPBE.", "They agree on the sign of each energy that more than one of them gives."], "rates_per_second": {"about": "At 25, 100, 250 and 400 °C, for crossing one copy of that saddle from the site that its barrier counts from, by transition-state theory with no tunnelling or recrossing. Every method takes r²SCAN+rVV10's prefactors, which treat the adatom alone, on a held slab, as a quantum harmonic oscillator. The prefactors haven't been checked against measurements, and an error of 0.1 eV in a barrier changes a rate 49-fold at 25 °C and 5.6-fold at 400 °C.", "hopping, in the easiest direction": {"prefactor": "3.5e12, 3.5e12, 3.5e12, 3.5e12 (from vibrations of 4.5, 4.5 and 5.3 THz at the site, and 5.5 and 5.7 THz across the saddle)", "note": "The barrier is under 3 kT from 25 °C in r²SCAN+rVV10 and RPBE, and from 250 °C in PBEsol. The motion is then no longer by separate hops, and the rate is only a scale.", "r²SCAN+rVV10": "5.0e11, 7.4e11, 1.2e12, 1.5e12", "PBEsol": "5.2e10, 1.2e11, 3.2e11, 5.4e11", "RPBE": "2.2e11, 3.8e11, 7.2e11, 1.0e12", "fastest_over_slowest": "9.6, 6.1, 3.6, 2.7"}, "exchange with a surface atom": {"prefactor": "3.5e12, 3.5e12, 3.5e12, 3.5e12 (assumed to be that for hopping in the easiest direction, so these rates may be tenfold off or more)", "note": "The barrier is under 3 kT from 25 °C in RPBE. The motion is then no longer by separate hops, and the rate is only a scale.", "r²SCAN+rVV10": "1.6e8, 1.2e9, 1.2e10, 4.2e10", "PBEsol": "3.6e7, 3.6e8, 5.0e9, 2.2e10", "RPBE": "1.9e11, 3.4e11, 6.6e11, 9.6e11", "fastest_over_slowest": "5.2e3, 9.4e2, 1.3e2, 44"}}, "routes_in_r²SCAN+rVV10": {"barrier for hopping, in the easiest direction": "Routes of this height span the whole plane. On the corrected potential one of them has 2 moves, of 1.7 and 1.7 Å, and advances by (-1.5, 2.5) Å.", "barrier for exchange with a surface atom": "On the corrected potential the Au atom that is pushed out ends 3.2 Å from where the adatom was."}, "sites_and_saddles_in_r²SCAN+rVV10": {"lowest site": {"place": "an hcp hollow (above an atom of the second layer)", "nearest_neighbours_A": "3 Au at 2.54", "height_over_the_clean_slab's_outermost_atom_A": 1.6, "most_displaced_atom_of_the_slab": "Au, by 0.31 Å", "adatom's_Bader_charge_e": 1.28, "adatom's_Hirshfeld_moment_muB": 1.69, "cell's_moment_muB": 2.14, "change_in_the_work_function_eV": -0.69, "atoms_around_the_adatom_A": "Ti 0.00 0.00 0.00; Au 1.73 1.00 -1.56; Au -0.01 -2.01 -1.55; Au -1.74 1.00 -1.55; Au 2.89 -1.67 -1.56; Au -0.01 3.34 -1.56; Au -2.90 -1.68 -1.56; Au 0.00 0.00 -3.79"}, "saddle of the hop": {"energy_over_the_lowest_site_eV": 0.05, "place": "0.4 Å from a bridge", "nearest_neighbours_A": "2 Au at 2.53, 1 Au at 2.70", "height_over_the_clean_slab's_outermost_atom_A": 1.74, "most_displaced_atom_of_the_slab": "Au, by 0.33 Å", "adatom's_Bader_charge_e": 1.26, "adatom's_Hirshfeld_moment_muB": 1.74, "cell's_moment_muB": 2.08, "change_in_the_work_function_eV": -0.8, "adatom's_rough_share_of_the_motion_along_the_path": 0.59, "atoms_around_the_adatom_A": "Ti 0.00 0.00 0.00; Au -1.80 -0.46 -1.71; Au 1.80 -0.47 -1.71; Au 0.00 2.17 -1.60; Au 0.00 -2.74 -1.59; Au 2.94 2.17 -1.72; Au -2.95 2.17 -1.72; Au 0.00 -1.21 -4.02"}, "saddle of the exchange": {"energy_over_the_lowest_site_eV": 0.257, "nearest_neighbours_A": "1 Au at 2.45, 2 Au at 2.52", "height_over_the_clean_slab's_outermost_atom_A": 1.39, "most_displaced_atom_of_the_slab": "Au, by 1.31 Å, with its neighbours 1 Ti at 2.45, 2 Au at 2.64 Å", "adatom's_Bader_charge_e": 1.39, "adatom's_Hirshfeld_moment_muB": 1.42, "cell's_moment_muB": 1.76, "change_in_the_work_function_eV": -0.42, "adatom's_rough_share_of_the_motion_along_the_path": 0.23, "atoms_around_the_adatom_A": "Ti 0.00 0.00 0.00; Au 0.00 -2.42 -0.39; Au -1.72 1.19 -1.41; Au 1.72 1.19 -1.40; Au -2.58 -1.47 -1.24; Au 2.59 -1.47 -1.24; Au 0.00 0.12 -3.56; Au 0.00 3.52 -1.38"}, "end of the exchange": {"energy_over_the_lowest_site_eV": -1.3, "nearest_neighbours_A": "1 Au at 2.54, 1 Au at 2.73, 4 Au at 2.78, 2 Au at 2.90", "height_over_the_clean_slab's_outermost_atom_A": -0.1, "most_displaced_atom_of_the_slab": "Au, by 2.39 Å, with its neighbours 1 Ti at 2.54, 2 Au at 2.72 Å", "place": "in the place of the atom that it pushed out", "adatom's_Bader_charge_e": 1.6, "adatom's_Hirshfeld_moment_muB": 0.77, "cell's_moment_muB": 1.05, "change_in_the_work_function_eV": -0.22, "atoms_around_the_adatom_A": "Ti 0.00 0.00 0.00; Au 0.00 -1.59 1.99; Au 0.00 1.57 -2.23; Au 1.44 -0.97 -2.17; Au 1.45 2.37 0.15; Au -1.44 -0.97 -2.17; Au -1.45 2.37 0.15; Au 2.89 -0.10 0.14; Au -2.89 -0.10 0.14; Au 1.60 -2.73 0.11; Au -1.60 -2.74 0.11; Au 2.94 1.57 -2.22; Au -2.95 1.57 -2.22; Au 0.00 -3.52 -2.20"}, "other site 1": {"energy_over_the_lowest_site_eV": 0.033, "place": "an fcc hollow (above no atom of the second layer)", "nearest_neighbours_A": "3 Au at 2.55", "height_over_the_clean_slab's_outermost_atom_A": 1.67, "most_displaced_atom_of_the_slab": "Au, by 0.29 Å", "adatom's_Bader_charge_e": 1.27, "adatom's_Hirshfeld_moment_muB": 1.73, "cell's_moment_muB": 2.13, "change_in_the_work_function_eV": -0.75, "atoms_around_the_adatom_A": "Ti 0.00 0.00 0.00; Au 1.72 -0.99 -1.60; Au -1.72 -0.99 -1.60; Au 0.00 1.98 -1.60; Au 0.00 -3.34 -1.63; Au 2.90 1.67 -1.63; Au -2.90 1.67 -1.63"}}, "clean_surface": {"work_function_eV": {"r²SCAN+rVV10": 5.15, "PBEsol": 5.2, "RPBE": 4.91}, "top_layer's_d_band_centre_from_the_Fermi_level_eV": {"r²SCAN+rVV10": {"Au": -3.66}}}, "free_atom": {"moment_muB": {"r²SCAN+rVV10": 4.0, "PBEsol": 4.0, "RPBE": 3.7}, "note": "Each is that method's lowest state, while the real atom has 2 unpaired electrons (by ASE's table)."}, "run_times": ["r²SCAN+rVV10 relaxation of a bulk metal in the DFT code (1 atoms): 8 s on 8 vCPUs (AMD EPYC).", "r²SCAN+rVV10 relaxation of a clean slab (64 atoms): 347 s on 16 vCPUs (AMD EPYC).", "search for sites and paths on the learned potential PET-MAD-S v1.6.0 (65 atoms): 116 s on 8 vCPUs (Intel Xeon).", "r²SCAN+rVV10 single points that steer the search in the DFT code, 8 runs (65 atoms): 13 to 29 s each on one H100.", "search for sites and paths on the learned potential PET-OMat-S v1.0.0, corrected to the DFT points so far, 5 runs (65 atoms): 82 to 414 s each on 8 vCPUs (AMD EPYC, Intel Xeon).", "r²SCAN+rVV10 points that settle a minimum, and its search for lower states, in the DFT code, 3 runs (65 atoms): 32 to 47 s each on one H100.", "r²SCAN+rVV10 points that settle a saddle, and its search for lower states, in the DFT code, 3 runs (65 atoms): 46 to 70 s each on one H100.", "r²SCAN+rVV10 single point of a clean slab, with the search for lower states, in the DFT code (64 atoms): 704 s on 16 vCPUs (Intel Xeon).", "r²SCAN+rVV10 states of a free atom in the DFT code (1 atoms): 146 s on 8 vCPUs (AMD EPYC).", "r²SCAN+rVV10 single points for the adatom's vibrations in the DFT code, 2 runs (65 atoms): 59 to 74 s each on one H100.", "PBEsol relaxation of a bulk metal in the DFT code (1 atoms): 7 s on 8 vCPUs (AMD EPYC).", "PBEsol relaxation of a clean slab, 2 runs (64 atoms): 46 to 258 s each on 16 vCPUs (AMD EPYC, Intel Xeon).", "PBEsol single point of a clean slab, with the search for lower states, in the DFT code (64 atoms): 450 s on 16 vCPUs (Intel Xeon).", "PBEsol states of a free atom in the DFT code (1 atoms): 24 s on 8 vCPUs (AMD EPYC).", "PBEsol points that settle a minimum, and its search for lower states, in the DFT code, 2 runs (65 atoms): 30 s each on one H100.", "PBEsol points that settle a saddle, and its search for lower states, in the DFT code, 2 runs (65 atoms): 44 to 58 s each on one H100.", "RPBE relaxation of a bulk metal in the DFT code (1 atoms): 7 s on 8 vCPUs (AMD EPYC).", "RPBE relaxation of a clean slab, 2 runs (64 atoms): 29 to 276 s each on 16 vCPUs (AMD EPYC).", "RPBE single point of a clean slab, with the search for lower states, in the DFT code (64 atoms): 349 s on 16 vCPUs (AMD EPYC).", "RPBE states of a free atom in the DFT code (1 atoms): 65 s on 8 vCPUs (AMD EPYC).", "RPBE points that settle a minimum, and its search for lower states, in the DFT code, 2 runs (65 atoms): 29 to 35 s each on one H100.", "RPBE points that settle a saddle, and its search for lower states, in the DFT code, 2 runs (65 atoms): 40 to 56 s each on one H100."]}